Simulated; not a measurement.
{"formula": "Mn2ScInO6", "space_group": "R3", "property": "electric field gradients and quadrupole couplings", "method": {"name": "r²SCAN+U (U = 1.7 eV on Mn)", "program": "dft", "known_error": "In our tests on 74 crystals, none a known magnet or with a U, 83 quadrupole couplings lay typically 10% from the measured ones, but small ones can be far off, and in four salts with nearly degenerate d orbitals Fe's Mössbauer splittings were mostly 1.6 to 3 times too large."}, "notes": ["The gradients are for atoms at rest. Vzz is the tensor's principal value of largest size. A coupling is the size of eQVzz/h, for the isotope's tabulated quadrupole moment Q (Stone, IAEA, INDC(NDS)-0833, 2021). A site's number counts its element's sites in the structure's order.", "Spin–orbit coupling is left out, which can move the gradients at and beside In. In our tests it moved some heavy elements' by next to nothing, and Bi's in Bi₂Se₃ by over half.", "The gradients are those of the magnetic state, whose order, uneven filling of the orbitals or slight distortion can give a site a gradient or an asymmetry that the structure's symmetry forbids. Where it makes a site's atoms differ, the largest is given. An NQR line leaves out the hyperfine field of that order, which would split it.", "The remaining notes are on the crystal's structure and ground state.", "In our tests on oxides, the gap in r²SCAN with a U missed measured ones by 0.5 eV on average, and was about as often too wide as too narrow.", "r²SCAN+U can choose the wrong magnetic order, or give one to a crystal that really has none."], "caution": "Some of these results are doubtful; see the notes after them.", "values": {"sites": {"Mn1": {"Vzz_1e21_V_per_m2": -0.085, "asymmetry": 0.0, "isotope": "55Mn", "quadrupole_coupling_size_MHz": 0.679, "highest_NQR_line_MHz": 0.204}, "Mn2": {"Vzz_1e21_V_per_m2": 0.91, "asymmetry": 0.0, "isotope": "55Mn", "quadrupole_coupling_size_MHz": 7.29, "highest_NQR_line_MHz": 2.19}, "Sc": {"Vzz_1e21_V_per_m2": 3.17, "asymmetry": 0.0, "isotope": "45Sc", "quadrupole_coupling_size_MHz": 16.9, "highest_NQR_line_MHz": 3.61}, "In": {"Vzz_1e21_V_per_m2": 5.1, "asymmetry": 0.0, "Vzz_axis": "along c", "isotope": "115In", "quadrupole_coupling_size_MHz": 95.3, "highest_NQR_line_MHz": 15.9}, "O1": {"Vzz_1e21_V_per_m2": 6.38, "asymmetry": 0.52, "isotope": "17O", "quadrupole_coupling_size_MHz": 3.95, "highest_NQR_line_MHz": 1.13}, "O2": {"Vzz_1e21_V_per_m2": -6.79, "asymmetry": 0.89, "isotope": "17O", "quadrupole_coupling_size_MHz": 4.2, "highest_NQR_line_MHz": 1.13}}}, "structure": {"cell": {"a": 5.246, "c": 14.067}, "sites": [["Mn", "3a", 0, 0, 0], ["Mn", "3a", 0, 0, 0.4871], ["Sc", "3a", 0, 0, 0.6983], ["In", "3a", 0, 0, 0.2081], ["O", "9b", 0.0086, 0.2935, 0.0876], ["O", "9b", 0.0046, 0.6251, 0.2627]], "relaxed_in": "r²SCAN+U (U = 1.7 eV on Mn)", "starting_structure": "a calculated one from the Alexandria database"}, "ground_state": {"method": "r²SCAN+U", "program": "dft", "energy_above_hull_meV_per_atom": 59, "magnetic_order": "ferromagnetic"}, "notes_on_the_results": {"notes": ["By Löwdin's projections, In's p orbital along the axis of Vzz holds 0.41 electrons, and the two across it 0.42 each on average. These counts move charge from anions to cations, so they compare only between sites with like neighbours, and to about 0.03 electron. In our tests an imbalance of under 0.2 electron followed the gradient poorly.", "Where the asymmetry is near 1, Vzz's sign and axis say little."]}, "run_times": {"this_property": ["r²SCAN+U single point with electric field gradients (10 atoms, 432 k-points, spin-polarised): 25 s on 16 vCPUs (AMD EPYC).", "r²SCAN+U single point (10 atoms, 432 k-points, spin-polarised): 28 s on 16 vCPUs (AMD EPYC).", "Together these used 14 vCPU-minutes."]}}